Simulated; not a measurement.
{"material": "amorphous Nb₄₉La₃₈Ti₁₃ oxide", "family": "optical oxide films and glasses", "design": {"base": "Nb", "second": "Ti", "second_percent": 13, "third": "La", "third_percent": 38, "fourth": null, "fourth_percent": 0}, "nominal_atomic_percent": {"La": 12.44, "Nb": 16.04, "O": 67.27, "Ti": 4.26}, "method": "One cell of this glass, which learned potentials quenched from the melt and DFT then relaxed. One cell's values scatter about the glass's. Springs kept the hot anions from pairing. So fast a quench leaves more disorder than a real glass has, and the composition may really crystallise or unmix. VASP then calculated the cells in r²SCAN+rVV10 at one k-point, without spin. A cell counts as relaxed if no force is over 0.15 eV/Å. A learned potential proposes how the ions follow a strain or a field, and directions in which it slides are pinned. That can leave one cell's modulus a fifth too high. The moduli are Voigt's averages, an upper bound. Neighbours are counted within 1.32 times the cation's usual distance to its three nearest anions, and their means are over the cations. The mean bond length averages each kind of bond's median. The formation energy is from the elements' crystals and molecules, whose runs had their own cutoff and k-meshes, with no correction. The electrons' responses are plain r²SCAN's. The spectrum is of independent electrons on a finer mesh, with the empty bands raised by HSE06's shift. Tauc's line is fitted where α is 30,000 to 200,000 per cm, and no gap is given where it ends well below the cells' lowest transitions. The index is at 633 nm, from ε∞ in a finite field, with that spectrum's dispersion.", "check_against_measurements": {"summary": "Against measurements on dense films and bulk glasses of oxides and oxynitrides, this method's mean error, and its root-mean-square error in a change, were: density 1% low and 5% (45 cases); Young's modulus 18% low and 21% (29 cases); index 1% high and 3% (34 cases); dielectric constant κ 3% low and 37% (76 cases); Tauc gap 13% low and 23% (31 cases, and 1 with no value). Over amorphous materials of all sorts, they were 1% high and 2% for 50 bond lengths, and 1% high and 13% for 53 coordination numbers. No formation energy or thermal conductivity was compared.", "properties": {"density": {"bar": "met", "least_change_taken_as_resolved": "12%"}, "Young's modulus": {"bar": "missed, with an error in a change of 21% (23% among films), against a bar of 11% and 64% for predicting no change", "least_change_taken_as_resolved": "26%"}, "refractive index": {"bar": "missed, with an error in a change of 4.1% among films, against a bar of 3.5% and 19% for predicting no change", "least_change_taken_as_resolved": "7%"}, "dielectric constant κ": {"bar": "missed, with an error in a change of 37% (45% among films), against a bar of 15% and 90% for predicting no change", "least_change_taken_as_resolved": "57%"}, "Tauc gap": {"bar": "missed, with an error in a change of 23%, against a bar of 9% and 39% for predicting no change", "least_change_taken_as_resolved": "26%"}, "mean bond length": {"bar": "missed, with an error in a change of 2.7% among films, against a bar of 2% and 22% for predicting no change", "least_change_taken_as_resolved": "4%"}, "mean coordination number": {"bar": "missed, with an error in a change of 13% (15% among films), against a bar of 10% and 69% for predicting no change", "least_change_taken_as_resolved": "17%"}}}, "known_limit": "In the comparison with measurements, five of nine films with much La or Zr had a calculated κ of 1.6 to 1.8 times the measured one, though two of LaLuO₃ had a third too little. So a rise in κ that comes from adding either may not be real.", "atoms_in_the_cell": {"La": 12, "Nb": 16, "O": 66, "Ti": 4}, "density_g_per_cm3": 4.977, "youngs_modulus_gpa": 76.327, "mean_coordination": 6.219, "mean_bond_length_angstrom": 2.192, "formation_energy_ev_per_atom": -3.259, "static_dielectric_constant": 18.026, "refractive_index": 2.081, "tauc_gap_ev": 4.479, "bulk_modulus_gpa": 63.834, "shear_modulus_gpa": 29.341, "electronic_dielectric_constant": 4.149, "hse06_gap_between_levels_at_gamma_ev": 4.139, "failures": [], "structure_from_the_learned_potential": {"cubic_cell_side_angstrom": 11.447, "positions_angstrom": {"La": [[6.747, 3.405, 8.625], [5.098, 10.762, 2.418], [8.918, 8.821, 8.015], [10.068, 2.571, 11.396], [5.385, 6.966, 2.516], [2.047, 4.76, 0.599], [9.434, 11.402, 5.524], [5.702, 11.075, 7.61], [0.669, 7.451, 9.509], [7.52, 5.258, 5.189], [0.657, 11.082, 2.647], [3.578, 6.977, 6.556]], "Nb": [[10.37, 6.48, 1.161], [5.206, 3.416, 2.674], [2.479, 8.434, 0.827], [0.093, 5.372, 4.365], [4.402, 3.558, 5.732], [6.292, 1.468, 11.3], [0.53, 2.393, 5.621], [3.326, 10.919, 10.728], [7.867, 6.81, 10.813], [1.258, 10.203, 7.746], [3.539, 0.559, 5.227], [8.689, 0.035, 2.135], [1.654, 1.962, 9.703], [10.208, 5.162, 7.343], [6.552, 8.565, 5.406], [4.851, 7.767, 10.114]], "O": [[5.709, 1.71, 1.848], [6.292, 9.002, 3.554], [4.306, 8.882, 0.999], [0.73, 7.073, 0.513], [5.167, 8.858, 6.616], [5.722, 4.49, 6.685], [9.832, 10.441, 3.261], [0.081, 0.979, 4.515], [7.999, 7.542, 6.125], [6.377, 0.992, 9.44], [2.421, 2.201, 5.371], [3.843, 3.82, 1.531], [9.234, 11.231, 8.042], [9.866, 5.513, 5.361], [1.939, 9.255, 10.663], [10.308, 6.91, 7.856], [10.397, 0.688, 1.371], [8.436, 6.594, 1.265], [6.383, 4.817, 2.429], [3.107, 11.113, 6.775], [5.972, 6.94, 0.033], [1.023, 2.59, 11.397], [9.81, 7.287, 10.748], [5.995, 3.185, 10.873], [4.578, 2.049, 4.149], [0.006, 3.462, 4.116], [5.356, 11.265, 5.015], [2.412, 3.806, 9.62], [2.142, 8.627, 7.59], [11.248, 4.498, 8.797], [1.401, 5.34, 2.938], [11.177, 1.293, 9.645], [5.877, 6.791, 4.893], [8.482, 4.547, 7.366], [1.98, 11.386, 9.215], [10.74, 4.749, 0.794], [3.076, 4.442, 6.697], [6.684, 3.19, 4.471], [4.439, 9.645, 9.604], [11.271, 9.443, 8.723], [4.944, 6.807, 8.632], [3.198, 7.085, 10.709], [3.086, 6.755, 1.79], [7.839, 5.238, 9.992], [8.793, 2.449, 9.344], [1.484, 8.725, 2.495], [2.861, 11.154, 3.757], [5.057, 11.34, 0.097], [3.342, 1.383, 10.479], [10.587, 6.574, 3.039], [0.42, 4.415, 6.338], [1.251, 6.691, 5.083], [4.306, 4.575, 4.147], [1.942, 6.128, 8.169], [3.555, 7.677, 4.194], [2.557, 10.785, 1.01], [0.222, 10.598, 6.311], [4.922, 1.844, 6.609], [7.48, 1.326, 6.433], [10.354, 1.997, 6.668], [7.484, 10.376, 1.43], [7.566, 10.029, 6.334], [7.305, 8.195, 9.608], [7.818, 0.737, 3.719], [8.051, 1.438, 0.589], [1.367, 2.351, 7.777]], "Ti": [[2.1, 7.163, 3.402], [6.515, 1.469, 4.97], [9.86, 1.39, 8.387], [1.67, 4.386, 8.015]]}}, "structure_relaxed_by_dft": {"cubic_cell_side_angstrom": 11.366, "positions_angstrom": {"La": [[6.645, 4.07, 9.041], [4.914, 10.685, 2.429], [8.935, 8.914, 7.883], [9.906, 2.534, 0.007], [5.309, 6.948, 2.573], [1.988, 4.658, 0.623], [9.345, 11.327, 5.194], [6.088, 11.305, 7.449], [0.609, 7.384, 9.498], [7.347, 5.09, 5.187], [0.772, 11.04, 2.532], [3.53, 7.063, 6.531]], "Nb": [[10.364, 6.482, 1.275], [5.251, 3.431, 2.603], [2.534, 8.321, 0.797], [0.142, 5.275, 4.41], [4.309, 3.394, 5.822], [6.189, 1.471, 11.213], [0.54, 2.318, 5.656], [3.282, 10.785, 10.513], [7.953, 7.288, 10.989], [0.92, 10.11, 7.667], [3.446, 0.534, 5.247], [8.784, 10.893, 1.739], [1.554, 1.911, 9.59], [10.108, 5.224, 7.279], [6.503, 8.481, 5.425], [5.033, 7.711, 9.975]], "O": [[5.67, 1.606, 1.932], [6.276, 8.896, 3.549], [4.309, 8.796, 1.16], [0.864, 6.903, 0.511], [5.189, 8.887, 6.695], [5.824, 3.995, 6.729], [9.954, 10.216, 3.093], [0.228, 0.801, 4.621], [7.892, 7.407, 6.153], [6.169, 1.44, 9.333], [2.435, 2.317, 5.224], [3.713, 3.698, 1.672], [8.56, 11.363, 8.159], [9.745, 5.427, 5.29], [1.974, 9.123, 10.524], [10.277, 6.982, 7.74], [10.371, 0.503, 1.159], [8.487, 6.675, 1.475], [6.331, 4.895, 2.326], [2.302, 10.994, 6.362], [6.027, 7.075, 0.148], [0.911, 2.499, 11.297], [9.903, 7.506, 10.911], [6.058, 3.308, 11.231], [4.775, 2.074, 4.227], [11.275, 3.344, 4.179], [5.172, 11.093, 4.976], [2.372, 3.732, 9.573], [1.83, 8.569, 7.534], [11.21, 4.662, 8.767], [1.457, 5.162, 3.035], [10.938, 1.316, 9.438], [5.706, 6.727, 5.031], [8.388, 4.617, 7.418], [1.853, 11.28, 9.078], [10.624, 4.708, 0.907], [3.088, 4.53, 6.652], [7.166, 3.027, 3.877], [4.409, 9.539, 9.491], [11.057, 9.474, 8.958], [5.156, 6.525, 8.623], [3.392, 7.065, 10.677], [3.051, 6.644, 1.853], [7.992, 5.712, 10.108], [8.649, 2.701, 9.379], [1.492, 8.687, 2.44], [2.916, 0.04, 3.51], [5.048, 11.241, 0.037], [3.267, 1.344, 10.336], [10.807, 6.683, 3.102], [0.425, 4.404, 6.339], [1.296, 6.594, 5.151], [4.605, 4.464, 4.255], [2.101, 6.124, 8.27], [3.429, 7.741, 4.195], [2.578, 10.646, 0.911], [10.829, 10.098, 6.471], [4.425, 1.614, 6.724], [7.348, 1.268, 5.89], [10.212, 1.916, 6.636], [8.19, 9.466, 0.834], [7.663, 9.948, 6.109], [7.18, 8.399, 9.597], [7.625, 0.188, 3.206], [7.929, 1.011, 0.442], [1.334, 2.366, 7.674]], "Ti": [[2.005, 7.116, 3.398], [6.602, 1.401, 4.289], [9.498, 1.497, 8.336], [1.678, 4.44, 7.994]]}}, "run_times": ["melt and quench on the learned potential PET-MAD-S 1.6 (with VASP's single points, to correct its pressure), 6 runs (98 to 100 atoms): 6,150 to 9,829 s each on 4 vCPUs (AMD EPYC, Intel Xeon).", "r²SCAN+rVV10 relaxation in VASP, 6 runs (98 to 100 atoms): 674 to 4,154 s each on 16 vCPUs (AMD EPYC, Intel Xeon).", "r²SCAN response to a field in VASP, 4 runs (98 to 100 atoms): 2,771 to 4,684 s each on 16 vCPUs (AMD EPYC, Intel Xeon).", "r²SCAN response to a field in VASP (again, by damped steps, as the Born charges had missed their sum rule), 2 runs (98 atoms): 2,979 to 3,282 s each on 16 vCPUs (Intel Xeon).", "r²SCAN+rVV10 force constants in VASP, 4 runs (98 to 100 atoms): 829 to 1,884 s each on 16 vCPUs (AMD EPYC, Intel Xeon).", "r²SCAN+rVV10 elastic constants in VASP, 6 runs (98 to 100 atoms): 1,472 to 3,084 s each on 16 vCPUs (AMD EPYC, Intel Xeon).", "HSE06 levels in VASP, 4 runs (98 to 100 atoms): 333 to 671 s each on 16 vCPUs (AMD EPYC, Intel Xeon).", "r²SCAN optical spectrum in VASP, 4 runs (98 to 100 atoms): 909 to 1,885 s each on 16 vCPUs (AMD EPYC, Intel Xeon)."]}